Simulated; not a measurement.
{"material": "amorphous SiO₂/largely crystalline HfO₂ with an oxide layer of 50% In and 50% U", "family": "dipole layers between amorphous silica and largely crystalline hafnia", "design": {"dopant": "U", "codopant": "In", "share": 50}, "added_cations_1e14_per_cm2": {"In": 3.63, "U": 3.63}, "method": "Learned potentials made this structure. NEP89 quenched the two films, and PET-MAD relaxed them, and then, with every mass set to 25 u, melted the middle of the stack at 5000 K, held it at 3200 K for 4.5 ps, cooled it to 1400 K in 9 ps and then to 100 K, and relaxed it. r²SCAN at 500 eV (PAW, Γ point, dipole correction) then relaxed it for up to 12 steps, towards 0.12 eV/Å. Atoms tagged 0 stayed where the potentials put them, and those tagged 2 moved as one body. The undoped stacks' and crystalline oxides' values were calculated beforehand in the DFT code, with the same PAW files. A threshold shift is the vacuum step of a blank, which is the same stack with a layer of HfO₂, less this stack's.", "check_against_measurements": "This method missed its check: for six elements, differences between mean shifts were 0.32 V off, where 0.25 was allowed and predicting no change gives 0.44. That supports a large change's direction, and not its size. The other quantities are unchecked. No measured shift was compared for In. No measured shift was compared for U.", "limits": "There is no silicon channel, gate metal or fixed charge, and the layer was put at the interface by hand. The potentials have no explicit long-range electrostatics. PET-MAD's energies favour large dipoles more than r²SCAN's do, so it probably exaggerates differences between layers. The slab's free faces can set its gap. The melt's height is fixed by an assumed volume for each oxide, which the added thickness mostly repeats.", "note": "This is one small glass. Its step scatters from glass to glass by 0.6 to 1.2 V, depending on the layer, so only the mean of many is a prediction. A state's shares are as the DFT code divides it among the atoms, and another division would give other shares.", "zero_of_the_shifts": "The blank only adds HfO₂ to HfO₂, which should shift nothing, yet its vacuum step lies 0.26 ± 0.05 V from that of the stack with no layer, for an unknown cause. So the zero of these shifts is unsure by about that much, and those from the blank were mostly more negative than the measured ones. This layer's mean shift is negative from the blank and positive from the stack with no layer, so the calculation doesn't show which way it moves a threshold.", "threshold_shift_of_all_cells_V": {"mean": -0.14, "standard_error": 0.062, "cells": 125, "mean_from_the_stack_with_no_layer": 0.115}, "r2SCAN": {"vacuum_step_hafnia_less_silica_eV": -0.716, "slab_gap_eV": 1.419, "highest_filled_state_shares": {"O": 0.94, "Si": 0.0, "Hf": 0.06, "U": 0.0, "In": 0.0}, "lowest_empty_state_shares": {"O": 0.09, "Si": 0.0, "Hf": 0.0, "U": 0.91, "In": 0.0}, "threshold_shift_V": -0.2, "largest_force_left_eV_per_angstrom": 0.062, "dopants": {"In": {"effective_coordination_number": 5.16, "oxygen_bond_angstrom": 2.139, "share_of_its_oxygens_on_Si": 0.47, "share_of_its_oxygens_on_Hf": 0.53}, "U": {"effective_coordination_number": 4.74, "oxygen_bond_angstrom": 2.028, "share_of_its_oxygens_on_Si": 0.53, "share_of_its_oxygens_on_Hf": 0.11}}, "Si_O_Si_bridges": 39, "oxygens_on_one_Si": 18, "O_O_bonds": 0}, "structure_from_the_learned_potentials": {"cell_angstrom": [10.5, 10.5, 30.0], "elements": "O O O O O O O O O O Si O O Si O Si O Si Si Si O O Si O Si Si O O O O O O O O O Si Si Si Si O O O O Si Si Si Si O O O O O O Si O Si Si Si O Si Si O O O Si O O O O O O O O O Hf O O Hf O O O O Hf Hf O Hf Hf O O O O O O O Hf Hf Hf O O O Hf O O O O Hf O O O O O Hf Hf O O O O Hf O O O Hf Hf O O Hf Hf O O O Hf O Hf O O Hf Hf O Hf O Hf O O O U O O U O In O O O U O O U O O O O In In O O In O O O O", "tags": "11111101011001100110110011000111111010000000110010101101010001010100000021221212222211112112111112211221111222121222221121212211222221111121221111111111111111111111111111", "positions_angstrom": [[1.515, 6.0, 12.127], [3.903, 8.99, 15.408], [9.107, 10.022, 10.656], [0.897, 0.949, 10.609], [0.158, 8.012, 11.271], [9.556, 5.567, 11.38], [4.453, 9.65, 6.89], [1.341, 7.239, 15.489], [8.537, 1.467, 6.441], [8.438, 7.506, 10.008], [3.157, 5.952, 12.159], [7.376, 3.233, 5.128], [0.946, 4.693, 7.13], [3.585, 2.892, 12.708], [5.937, 0.043, 10.709], [6.876, 3.673, 9.052], [5.668, 2.308, 6.653], [5.146, 9.764, 14.619], [1.676, 2.366, 10.56], [7.638, 4.477, 6.169], [7.479, 4.797, 10.074], [6.96, 2.13, 9.52], [7.037, 1.801, 5.914], [3.736, 7.984, 8.949], [6.438, 5.535, 15.758], [9.801, 0.912, 10.232], [4.227, 7.091, 6.542], [0.634, 2.072, 6.722], [2.06, 8.692, 7.024], [10.418, 2.002, 14.022], [3.618, 4.492, 12.59], [3.871, 6.15, 10.697], [6.494, 9.137, 15.329], [9.131, 2.126, 11.065], [5.818, 4.161, 15.058], [10.15, 5.696, 7.154], [9.654, 8.6, 10.157], [1.544, 3.213, 7.46], [5.978, 0.838, 9.301], [6.539, 0.26, 5.537], [0.088, 8.867, 8.856], [5.784, 6.479, 8.519], [7.687, 3.846, 7.667], [4.573, 2.698, 7.779], [6.058, 9.26, 11.723], [4.808, 7.094, 9.756], [0.469, 8.68, 7.274], [9.09, 5.178, 6.029], [5.63, 7.984, 10.801], [5.279, 3.87, 8.694], [5.07, 9.548, 13.012], [10.352, 9.984, 6.498], [3.127, 2.27, 11.24], [6.446, 1.684, 18.2], [9.738, 0.863, 8.628], [0.066, 6.686, 12.162], [5.798, 6.813, 6.912], [8.685, 5.895, 10.008], [4.536, 1.378, 8.735], [9.944, 0.983, 7.028], [3.575, 8.362, 7.36], [4.748, 5.428, 19.275], [6.461, 5.6, 6.083], [6.865, 5.22, 17.282], [6.073, 9.755, 6.753], [2.594, 2.583, 13.953], [9.519, 5.755, 8.647], [6.605, 8.215, 6.601], [3.15, 3.108, 7.119], [6.627, 10.364, 8.169], [1.504, 2.949, 9.047], [10.481, 7.232, 6.757], [4.753, 1.379, 23.054], [1.329, 5.125, 19.219], [1.251, 8.1, 24.444], [1.248, 9.354, 22.861], [2.242, 1.81, 16.601], [6.5, 5.516, 23.343], [6.44, 0.093, 17.783], [1.253, 6.628, 23.056], [6.499, 4.141, 24.814], [8.247, 9.356, 22.861], [10.0, 5.517, 23.344], [4.753, 2.848, 24.445], [10.036, 2.379, 17.34], [1.279, 3.815, 20.734], [10.139, 1.305, 19.164], [9.909, 7.945, 20.97], [8.25, 6.631, 23.054], [7.491, 0.966, 14.014], [2.974, 5.231, 21.217], [1.254, 4.103, 22.864], [6.556, 10.367, 21.212], [5.147, 6.504, 15.635], [2.871, 6.453, 19.446], [1.191, 9.086, 20.685], [3.04, 1.226, 19.528], [3.002, 1.701, 24.871], [3.0, 4.142, 24.822], [3.174, 2.724, 20.892], [8.033, 3.575, 20.873], [9.996, 1.702, 24.871], [3.003, 6.952, 24.872], [6.517, 5.278, 21.18], [9.898, 2.697, 20.644], [6.627, 6.311, 19.228], [1.132, 7.626, 19.231], [6.5, 9.392, 24.819], [8.251, 1.384, 23.045], [4.751, 6.631, 23.052], [3.014, 0.062, 21.227], [9.998, 0.266, 23.344], [4.812, 3.918, 20.764], [6.499, 6.95, 24.871], [10.001, 6.952, 24.87], [4.757, 9.355, 22.859], [4.748, 4.104, 22.863], [3.0, 0.266, 23.344], [5.114, 2.414, 12.902], [1.275, 10.47, 19.216], [1.25, 1.379, 23.061], [4.867, 9.246, 20.811], [4.752, 8.1, 24.443], [9.961, 0.003, 21.156], [3.001, 9.393, 24.813], [8.251, 2.85, 24.44], [7.803, 9.011, 17.44], [8.048, 3.637, 13.546], [8.251, 4.108, 22.858], [6.505, 1.699, 24.868], [8.25, 8.101, 24.445], [9.999, 4.144, 24.815], [6.503, 0.264, 23.343], [3.16, 7.989, 20.73], [10.151, 5.238, 21.201], [10.057, 6.351, 19.474], [8.32, 9.18, 20.675], [7.696, 6.162, 14.961], [1.251, 2.852, 24.448], [1.421, 2.409, 19.222], [3.002, 5.514, 23.348], [9.996, 9.393, 24.816], [8.409, 7.601, 18.926], [7.793, 2.21, 19.082], [1.3, 3.015, 15.636], [6.323, 2.726, 21.174], [6.918, 2.438, 16.779], [9.736, 3.317, 12.741], [0.176, 4.391, 14.744], [4.612, 9.065, 17.358], [2.596, 4.796, 15.937], [8.831, 10.114, 18.856], [6.205, 7.839, 17.812], [3.162, 6.739, 15.505], [3.369, 7.275, 17.613], [4.156, 10.014, 19.057], [6.413, 2.313, 14.557], [4.994, 2.156, 18.86], [8.244, 4.954, 19.399], [9.837, 7.0, 13.56], [3.528, 6.934, 13.379], [8.521, 3.806, 17.552], [9.898, 6.421, 15.631], [6.366, 7.933, 20.497], [0.887, 3.38, 11.599], [7.964, 8.157, 14.143], [5.009, 0.794, 15.128], [7.478, 8.861, 12.35], [9.821, 5.518, 17.44], [9.011, 8.38, 15.985]]}, "structure_after_r2SCAN": {"cell_angstrom": [10.5, 10.5, 30.0], "elements": "O O O O O O O O O O Si O O Si O Si O Si Si Si O O Si O Si Si O O O O O O O O O Si Si Si Si O O O O Si Si Si Si O O O O O O Si O Si Si Si O Si Si O O O Si O O O O O O O O O Hf O O Hf O O O O Hf Hf O Hf Hf O O O O O O O Hf Hf Hf O O O Hf O O O O Hf O O O O O Hf Hf O O O O Hf O O O Hf Hf O O Hf Hf O O O Hf O Hf O O Hf Hf O Hf O Hf O O O U O O U O In O O O U O O U O O O O In In O O In O O O O", "tags": "11111101011001100110110011000111111010000000110010101101010001010100000021221212222211112112111112211221111222121222221121212211222221111121221111111111111111111111111111", "positions_angstrom": [[1.649, 5.864, 12.095], [3.966, 8.844, 15.3], [9.236, 9.966, 10.723], [1.004, 0.868, 10.534], [0.336, 7.888, 11.152], [9.689, 5.462, 11.321], [4.453, 9.65, 6.89], [1.592, 7.087, 15.329], [8.537, 1.467, 6.441], [8.495, 7.463, 10.096], [3.283, 5.795, 12.065], [7.376, 3.233, 5.128], [0.946, 4.693, 7.13], [3.789, 2.734, 12.566], [5.96, 0.003, 10.674], [6.876, 3.673, 9.052], [5.668, 2.308, 6.653], [5.166, 9.637, 14.479], [1.79, 2.276, 10.502], [7.638, 4.477, 6.169], [7.499, 4.782, 10.084], [6.961, 2.131, 9.531], [7.037, 1.801, 5.914], [3.736, 7.984, 8.949], [6.7, 5.347, 15.598], [9.895, 0.845, 10.223], [4.227, 7.091, 6.542], [0.634, 2.072, 6.722], [2.06, 8.692, 7.024], [10.691, 1.846, 13.925], [3.782, 4.334, 12.446], [3.904, 6.04, 10.585], [6.489, 8.937, 15.158], [9.255, 2.068, 11.083], [6.034, 3.981, 14.944], [10.15, 5.696, 7.154], [9.731, 8.541, 10.181], [1.544, 3.213, 7.46], [5.978, 0.838, 9.301], [6.539, 0.26, 5.537], [0.088, 8.867, 8.856], [5.784, 6.479, 8.519], [7.687, 3.846, 7.667], [4.573, 2.698, 7.779], [6.073, 9.206, 11.658], [4.806, 7.068, 9.722], [0.469, 8.68, 7.274], [9.09, 5.178, 6.029], [5.638, 7.923, 10.771], [5.279, 3.87, 8.694], [5.026, 9.493, 12.884], [10.352, 9.984, 6.498], [3.265, 2.132, 11.119], [6.95, 1.486, 17.999], [9.738, 0.863, 8.628], [0.224, 6.584, 12.064], [5.798, 6.813, 6.912], [8.726, 5.852, 10.028], [4.536, 1.378, 8.735], [9.944, 0.983, 7.028], [3.575, 8.362, 7.36], [5.241, 5.221, 19.07], [6.461, 5.6, 6.083], [7.269, 5.021, 17.077], [6.073, 9.755, 6.753], [2.829, 2.392, 13.826], [9.519, 5.755, 8.647], [6.605, 8.215, 6.601], [3.15, 3.108, 7.119], [6.627, 10.364, 8.169], [1.504, 2.949, 9.047], [10.481, 7.232, 6.757], [5.286, 1.169, 22.826], [1.822, 4.894, 18.992], [1.784, 7.89, 24.215], [1.781, 9.144, 22.632], [2.627, 1.677, 16.46], [7.032, 5.305, 23.115], [6.988, -0.092, 17.586], [1.786, 6.418, 22.828], [7.032, 3.931, 24.585], [8.78, 9.146, 22.632], [10.533, 5.307, 23.115], [5.285, 2.638, 24.217], [10.53, 2.238, 17.093], [1.788, 3.592, 20.518], [10.654, 1.058, 19.041], [10.446, 7.734, 20.768], [8.783, 6.421, 22.825], [7.647, 0.739, 13.904], [3.476, 5.006, 20.996], [1.786, 3.892, 22.635], [7.088, 10.158, 20.97], [5.41, 6.329, 15.503], [3.367, 6.217, 19.27], [1.736, 8.863, 20.468], [3.548, 1.005, 19.272], [3.535, 1.491, 24.643], [3.533, 3.932, 24.594], [3.687, 2.506, 20.638], [8.55, 3.374, 20.662], [10.529, 1.492, 24.642], [3.535, 6.742, 24.643], [7.044, 5.056, 20.952], [10.405, 2.481, 20.462], [7.117, 6.084, 19.05], [1.644, 7.402, 19.036], [7.033, 9.182, 24.591], [8.784, 1.174, 22.817], [5.284, 6.42, 22.824], [3.553, -0.144, 20.98], [10.531, 0.056, 23.116], [5.324, 3.684, 20.55], [7.032, 6.74, 24.642], [10.533, 6.742, 24.641], [5.289, 9.145, 22.63], [5.28, 3.893, 22.634], [3.533, 0.056, 23.115], [5.314, 2.256, 12.766], [1.793, 10.237, 18.992], [1.782, 1.169, 22.832], [5.392, 9.053, 20.578], [5.285, 7.89, 24.215], [10.5, -0.19, 20.927], [3.534, 9.183, 24.584], [8.783, 2.64, 24.211], [8.271, 8.818, 17.367], [8.222, 3.411, 13.522], [8.783, 3.898, 22.629], [7.038, 1.489, 24.64], [8.782, 7.89, 24.216], [10.532, 3.934, 24.587], [7.036, 0.053, 23.115], [3.693, 7.778, 20.499], [10.652, 5.019, 20.974], [10.566, 6.142, 19.271], [8.835, 8.94, 20.505], [7.907, 6.006, 14.744], [1.783, 2.642, 24.22], [1.9, 2.175, 19.022], [3.534, 5.304, 23.12], [10.528, 9.183, 24.588], [8.899, 7.391, 18.768], [8.311, 2.026, 18.831], [1.575, 2.808, 15.506], [6.847, 2.511, 20.945], [7.337, 2.26, 16.56], [9.935, 3.216, 12.731], [0.312, 4.232, 14.542], [5.094, 8.779, 17.099], [2.794, 4.601, 15.711], [9.367, 9.898, 18.692], [6.673, 7.618, 17.66], [3.404, 6.576, 15.367], [3.76, 7.047, 17.41], [4.67, 9.792, 18.79], [6.594, 2.111, 14.446], [5.502, 1.95, 18.644], [8.751, 4.742, 19.165], [9.989, 6.963, 13.429], [3.739, 6.77, 13.263], [8.962, 3.636, 17.315], [10.131, 6.277, 15.418], [6.878, 7.718, 20.314], [1.074, 3.282, 11.595], [8.052, 8.034, 14.026], [5.137, 0.666, 15.027], [7.486, 8.821, 12.296], [10.264, 5.352, 17.208], [9.237, 8.258, 15.756]]}, "run_times": ["melt and quench of 2 cells with the learned potential PET-MAD, 64 runs (170 atoms): 2,720 to 5,560 s each on 4 vCPUs (AMD EPYC, Intel Xeon).", "r²SCAN relaxation, 128 runs (170 atoms): 458 to 3,159 s each on 16 vCPUs (AMD EPYC, Intel Xeon).", "HSE06 single point, 4 runs (170 atoms): 828 to 1,350 s each on 16 vCPUs (AMD EPYC, Intel Xeon)."]}